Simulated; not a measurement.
{"formula": "AgCl", "space_group": "Cmcm", "property": "orbital make-up of the electronic states", "method": {"name": "r²SCAN, with Löwdin's projections of the states", "program": "our DFT code", "known_error": "In our tests on 61 crystals, our DFT code and VASP agreed within 0.05 eV on a centre and 1 point on a share nine times in ten, but another choice of orbitals often changes a share by 10 to 60% of itself, and typically moves a centre by 0.1 eV, or by 0.3 for an early metal's d and 0.7 for a metal's p."}, "notes": ["Our DFT code projects the states on free atoms' orbitals, made orthogonal by Löwdin's method, and our own script averages over energy, so counts and shares are approximate.", "A shell's centre is the mean energy of the middle 80% of its filled states, over all its element's atoms, and its marks are the means around their 10% and 90% points. Its count includes its share of the bonds, so a formally empty shell has one too.", "Energies are from the valence-band top, and states are counted down to −12 eV, or −17 for Cl 3p. A shell may have gaps between its marks, so its centre is a mean and needn't be a level. Weight in a distant band can pull a mark far out, and the centre too.", "The shares of the highest filled and the lowest empty state are means over any states that are degenerate with them. Those within 0.3 eV can differ, since a flatter band nearby can outweigh that state.", "The remaining notes are on the crystal's structure and ground state.", "r²SCAN puts Cu's and Ag's filled d levels too high, so such a compound's gap is typically 1 to 2 eV too narrow, and can close."], "caution": "Some of these results are doubtful; see the notes after them.", "values": {"filled_shells": {"Ag 4d": {"electrons_per_atom": 9.9, "centre_eV": -2.52, "lower_mark_eV": -4.1, "upper_mark_eV": -1.3}, "Cl 3p": {"electrons_per_atom": 5.6, "centre_eV": -3.22, "lower_mark_eV": -4.9, "upper_mark_eV": -0.9}}, "shares_within_0.3_eV_of_the_valence_band_top_percent": {"Cl 3p": 52, "Ag 4d": 47, "the rest": 1}, "shares_within_0.3_eV_of_the_conduction_band_bottom_percent": {"Cl 3p": 7, "Ag 4d": 2, "the rest": 90}, "shares_of_the_highest_filled_state_percent": {"Cl 3p": 53, "Ag 4d": 47}, "shares_of_the_lowest_empty_state_percent": {"Ag 4d": 3, "Cl 3p": 3, "the rest": 95}}, "structure": {"cell": {"a": 3.726, "b": 11.108, "c": 3.944}, "sites": [["Ag", "4c", 0, 0.104, 0.25], ["Cl", "4c", 0, 0.366, 0.25]], "relaxed_in": "r²SCAN", "starting_structure": "a calculated one from the Materials Project"}, "ground_state": {"method": "r²SCAN", "program": "our DFT code", "energy_above_hull_meV_per_atom": 30, "magnetic_order": "none"}, "notes_on_the_results": {"notes": ["The rest of the states lies in shells that aren't named, such as most elements' outer s, or in no orbital, as between the atoms. At the conduction-band bottom it is so large that the named shells are a poor description. Most metals' empty p shells aren't projected on, so their neighbours' counts and shares take in part of that weight.", "The remaining notes are on the crystal's structure and ground state.", "The crystal lies 30 meV per atom above another structure of this formula, one from the Materials Project in space group Fm-3m."]}, "run_times": {"this_property": ["Our DFT code, r²SCAN single point with density of states (4 atoms, 7×7×7 k-mesh, 3,584-point k-mesh for the density of states): 25 s on 4 vCPUs (AMD EPYC)."]}}